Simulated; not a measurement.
{"series": "Ions by the loss of CF3 from As(CF3)ₙ, in the gas", "what_changes": "the number of CF3 ligands, n", "about": "These values are gathered from the members' own records, and the series may have further members that aren't given here. A pair of members is compared in the methods that have both. The methods disagree on it if two put it in opposite orders, each by more than any stated margin, and it's otherwise too close to tell if one is within that margin. Signs are counted likewise. A percentage is null where the mean size is within the margin. Agreement between methods doesn't show that they're right.", "quantities": [{"quantity": "the threshold at 0 K of dissociative attachment, with the electron on what is lost, in eV", "methods_and_checks": ["A threshold is the least energy that an electron has to bring for the parts at rest, with no barrier or resonance calculated, and a negative one means that the step gives out energy. Single points in PySCF, in a triple-zeta basis with diffuse functions (quadruple zeta for CCSD(T)), on ωB97X-D3(BJ) structures, with a shared spin–orbit shift and, unless the value is vertical, zero-point energy. A member may never have been made. Each ion has the lowest form that any start reached. Other isomers weren't searched for, and may lie lower. Thresholds of attachment aren't checked against measurements."], "members": [{"member": "e⁻ + As(CF3) → As + CF3⁻", "ωB97M-V": 0.57, "PBE0-D3(BJ)": 0.8, "r²SCAN-D4": 0.78, "B2GP-PLYP-D3(BJ)": 0.6, "CCSD(T)": 0.47}, {"member": "e⁻ + As(CF3)2 → As(CF3) + CF3⁻", "ωB97M-V": 0.7, "PBE0-D3(BJ)": 0.88, "r²SCAN-D4": 0.87, "B2GP-PLYP-D3(BJ)": 0.72, "CCSD(T)": 0.65}, {"member": "e⁻ + As(CF3)3 → As(CF3)2 + CF3⁻", "ωB97M-V": 0.83, "PBE0-D3(BJ)": 0.97, "r²SCAN-D4": 0.96, "B2GP-PLYP-D3(BJ)": 0.87}], "agreement": {"margin": 0.05, "all methods": {"on_each_member's_sign": {"agree": 3, "disagree": 0}, "on_each_pair's_order": {"agree": 3, "disagree": 0}}, "PBE0-D3(BJ) against ωB97M-V": {"on_each_member's_sign": {"agree": 3, "disagree": 0}, "on_each_pair's_order": {"agree": 3, "disagree": 0}, "mean_difference": 0.183, "mean_absolute_difference_as_percent_of_the_mean_size": 26.2, "mean_absolute_difference_in_changes_between_members_as_percent_of_their_mean_size": 34.6}, "r²SCAN-D4 against ωB97M-V": {"on_each_member's_sign": {"agree": 3, "disagree": 0}, "on_each_pair's_order": {"agree": 3, "disagree": 0}, "mean_difference": 0.17, "mean_absolute_difference_as_percent_of_the_mean_size": 24.3, "mean_absolute_difference_in_changes_between_members_as_percent_of_their_mean_size": 30.8}, "B2GP-PLYP-D3(BJ) against ωB97M-V": {"on_each_member's_sign": {"agree": 3, "disagree": 0}, "on_each_pair's_order": {"agree": 3, "disagree": 0}, "mean_difference": 0.03, "mean_absolute_difference_as_percent_of_the_mean_size": 4.3, "mean_absolute_difference_in_changes_between_members_as_percent_of_their_mean_size": 7.7}, "CCSD(T) against ωB97M-V": {"on_each_member's_sign": {"agree": 2, "disagree": 0}, "on_each_pair's_order": {"agree": 1, "disagree": 0}, "mean_difference": -0.075, "mean_absolute_difference_as_percent_of_the_mean_size": 11.8, "mean_absolute_difference_in_changes_between_members_as_percent_of_their_mean_size": 38.5}}}, {"quantity": "the threshold at 0 K of dissociative ionisation, in eV", "methods_and_checks": ["A threshold is the least energy that an electron has to bring for the parts at rest, with no barrier or resonance calculated, and a negative one means that the step gives out energy. Single points in PySCF, in a triple-zeta basis with diffuse functions (quadruple zeta for CCSD(T)), on ωB97X-D3(BJ) structures, with a shared spin–orbit shift and, unless the value is vertical, zero-point energy. A member may never have been made. Each ion has the lowest form that any start reached. Other isomers weren't searched for, and may lie lower. The check that follows covers only the members that are marked as within it. On 16 measured thresholds of dissociative ionisation (of halomethanes, three hydrides and three carbonyls), ωB97M-V is off by a mean of 0.25 eV (2.1%), which passes the limit of 3% that was set beforehand, as do its trends."], "members": [{"member": "e⁻ + As(CF3) → As⁺ + CF3 + 2 e⁻", "note": "One determinant may give only part of the spin–orbit lowering of the free As⁺, so thresholds that produce it may be too high.", "ωB97M-V": 12.02, "PBE0-D3(BJ)": 12.12, "r²SCAN-D4": 12.25, "B2GP-PLYP-D3(BJ)": 11.94, "CCSD(T)": 12.03}, {"member": "e⁻ + As(CF3)2 → As(CF3)⁺ (rearranged) + CF3 + 2 e⁻", "note": "As(CF3)⁺ has 1 stretched or broken C–F bond (2.64 Å) and 1 new As–F contact at a bonding distance (1.70 Å). So this value isn't comparable with an intact ion's.", "ωB97M-V": 11.09, "PBE0-D3(BJ)": 11.0, "r²SCAN-D4": 10.88, "B2GP-PLYP-D3(BJ)": 10.99, "CCSD(T)": 11.14}, {"member": "e⁻ + As(CF3)3 → As(CF3)2⁺ (rearranged) + CF3 + 2 e⁻", "note": "As(CF3)2⁺ has 1 stretched or broken C–F bond (2.69 Å) and 1 new As–F contact at a bonding distance (1.71 Å). So this value isn't comparable with an intact ion's.", "ωB97M-V": 11.61, "PBE0-D3(BJ)": 11.49, "r²SCAN-D4": 11.39, "B2GP-PLYP-D3(BJ)": 11.48}], "agreement": {"margin": 0.05, "all methods": {"on_each_member's_sign": {"agree": 3, "disagree": 0}, "on_each_pair's_order": {"agree": 3, "disagree": 0}}, "PBE0-D3(BJ) against ωB97M-V": {"on_each_member's_sign": {"agree": 3, "disagree": 0}, "on_each_pair's_order": {"agree": 3, "disagree": 0}, "mean_difference": -0.0367, "mean_absolute_difference_as_percent_of_the_mean_size": 0.9, "mean_absolute_difference_in_changes_between_members_as_percent_of_their_mean_size": 23.7}, "r²SCAN-D4 against ωB97M-V": {"on_each_member's_sign": {"agree": 3, "disagree": 0}, "on_each_pair's_order": {"agree": 3, "disagree": 0}, "mean_difference": -0.0667, "mean_absolute_difference_as_percent_of_the_mean_size": 1.9, "mean_absolute_difference_in_changes_between_members_as_percent_of_their_mean_size": 48.4}, "B2GP-PLYP-D3(BJ) against ωB97M-V": {"on_each_member's_sign": {"agree": 3, "disagree": 0}, "on_each_pair's_order": {"agree": 3, "disagree": 0}, "mean_difference": -0.103, "mean_absolute_difference_as_percent_of_the_mean_size": 0.9, "mean_absolute_difference_in_changes_between_members_as_percent_of_their_mean_size": 5.4}, "CCSD(T) against ωB97M-V": {"on_each_member's_sign": {"agree": 2, "disagree": 0}, "on_each_pair's_order": {"agree": 1, "disagree": 0}, "mean_difference": 0.03, "mean_absolute_difference_as_percent_of_the_mean_size": 0.3, "mean_absolute_difference_in_changes_between_members_as_percent_of_their_mean_size": 4.3}}}, {"quantity": "the threshold at 0 K of dissociative attachment, with the electron on what remains, in eV", "methods_and_checks": ["A threshold is the least energy that an electron has to bring for the parts at rest, with no barrier or resonance calculated, and a negative one means that the step gives out energy. Single points in PySCF, in a triple-zeta basis with diffuse functions (quadruple zeta for CCSD(T)), on ωB97X-D3(BJ) structures, with a shared spin–orbit shift and, unless the value is vertical, zero-point energy. A member may never have been made. Each ion has the lowest form that any start reached. Other isomers weren't searched for, and may lie lower. Thresholds of attachment aren't checked against measurements."], "members": [{"member": "e⁻ + As(CF3) → As⁻ + CF3", "ωB97M-V": 1.61, "PBE0-D3(BJ)": 1.5, "r²SCAN-D4": 1.43, "B2GP-PLYP-D3(BJ)": 1.55, "CCSD(T)": 1.52}, {"member": "e⁻ + As(CF3)2 → As(CF3)⁻ + CF3", "ωB97M-V": 0.76, "PBE0-D3(BJ)": 0.69, "r²SCAN-D4": 0.64, "B2GP-PLYP-D3(BJ)": 0.68, "CCSD(T)": 0.68}, {"member": "e⁻ + As(CF3)3 → As(CF3)2⁻ + CF3", "ωB97M-V": 0.07, "PBE0-D3(BJ)": 0.02, "r²SCAN-D4": -0.01, "B2GP-PLYP-D3(BJ)": -0.03}], "agreement": {"margin": 0.05, "all methods": {"on_each_member's_sign": {"agree": 2, "disagree": 0, "too_close_to_tell": 1}, "on_each_pair's_order": {"agree": 3, "disagree": 0}}, "PBE0-D3(BJ) against ωB97M-V": {"on_each_member's_sign": {"agree": 2, "disagree": 0, "too_close_to_tell": 1}, "on_each_pair's_order": {"agree": 3, "disagree": 0}, "mean_difference": -0.0767, "mean_absolute_difference_as_percent_of_the_mean_size": 9.4, "mean_absolute_difference_in_changes_between_members_as_percent_of_their_mean_size": 3.9}, "r²SCAN-D4 against ωB97M-V": {"on_each_member's_sign": {"agree": 2, "disagree": 0, "too_close_to_tell": 1}, "on_each_pair's_order": {"agree": 3, "disagree": 0}, "mean_difference": -0.127, "mean_absolute_difference_as_percent_of_the_mean_size": 15.6, "mean_absolute_difference_in_changes_between_members_as_percent_of_their_mean_size": 6.5}, "B2GP-PLYP-D3(BJ) against ωB97M-V": {"on_each_member's_sign": {"agree": 2, "disagree": 0, "too_close_to_tell": 1}, "on_each_pair's_order": {"agree": 3, "disagree": 0}, "mean_difference": -0.08, "mean_absolute_difference_as_percent_of_the_mean_size": 9.8, "mean_absolute_difference_in_changes_between_members_as_percent_of_their_mean_size": 2.6}, "CCSD(T) against ωB97M-V": {"on_each_member's_sign": {"agree": 2, "disagree": 0}, "on_each_pair's_order": {"agree": 1, "disagree": 0}, "mean_difference": -0.085, "mean_absolute_difference_as_percent_of_the_mean_size": 7.2, "mean_absolute_difference_in_changes_between_members_as_percent_of_their_mean_size": 1.2}}}]}